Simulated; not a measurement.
{"formula": "Hf3MnFe2", "space_group": "P4/mmm", "property": "magnetic ground state among collinear orders", "method": {"name": "r²SCAN", "program": "dft", "known_error": "On metals of V to Ni other than oxides and halides in our tests, it told rightly whether a magnet has a net moment or is an antiferromagnet in 82 of 96, made strong magnets' net moments 14% too large on average, and gave moments to 13 of 22 that have no magnetic order. Its competing phases and elements may have used any of our builds. Put on one zero, their energies agreed within 0.13 meV per atom in nine of ten, but about one magnetic run in fifty ended in another state."}, "notes": ["The moments are spins alone, and a site's is that within a sphere whose radius is about 0.4 of its atom's shortest bond.", "A label such as Hf2 counts that element's sites, in the structure's order.", "The values with spin–orbit coupling rest on a further run, with no atom moved and the spins started along c. All the others leave it out.", "r²SCAN puts the magnetic metals Cr, Fe and Co too low in energy beside many of their compounds, so one that has been made can seem unstable, most of all where that element is among its competing phases.", "Plain r²SCAN's moments in the antiferromagnetic metals that we tested were about right where the measured ones are large, but 1 to 2 μB too high where those are about 2 μB or less. Plain r²SCAN also gives moments, small or large, to many metals that have no magnetic order."], "caution": "Some of these results are doubtful; see the notes after them.", "structure": {"cell": {"a": 3.171, "c": 9.566}, "sites": [["Hf", "1a", 0, 0, 0], ["Hf", "2g", 0, 0, 0.3225], ["Mn", "1d", 0.5, 0.5, 0.5], ["Fe", "2h", 0.5, 0.5, 0.1631]], "relaxed_in": "r²SCAN", "starting_structure": "a calculated one from the Alexandria database"}, "values": {"magnetic_order": "antiferromagnetic", "kind_of_order_is_decided_in_this_method": true, "net_moment_μB_per_formula_unit": 0.0, "site_moments_μB": {"Hf2": [0.08, -0.08], "Mn": [2.9, -2.9], "Fe": [1.2, -1.2]}, "with_spin_orbit": {"sizes_of_spin_moments_μB": {"Mn": 2.9, "Fe": 1.19}}, "without_it_on_the_same_k_points": {"sizes_of_spin_moments_μB": {"Mn": 2.88, "Fe": 1.18}}, "list_of_orders": [{"order": "the ground state's order (spins opposed in none of the Mn–Mn pairs at 3.18 Å, none of the Fe–Fe pairs at 3.18 Å, all at 3.21 Å and all of the Fe–Mn pairs at 3.27 Å)", "energy_meV_per_magnetic_atom": -6.0}, {"order": "parallel spins", "energy_meV_per_magnetic_atom": 0}, {"order": "Fe opposed to Mn (spins opposed in none of the Mn–Mn pairs at 3.18 Å, none of the Fe–Fe pairs at 3.18 Å, none at 3.21 Å and all of the Fe–Mn pairs at 3.27 Å)", "energy_meV_per_magnetic_atom": 6.0}, {"order": "spins opposed in all of the Mn–Mn pairs at 3.18 Å, all of the Fe–Fe pairs at 3.18 Å, none at 3.21 Å and none of the Fe–Mn pairs at 3.27 Å", "energy_meV_per_magnetic_atom": 102}]}, "ground_state": {"method": "r²SCAN", "program": "dft", "energy_above_hull_meV_per_atom": 86}, "notes_on_the_results": {"notes": ["By their coarse meshes of k-points, the list's energies can be several meV off.", "Spins are opposed in all of the Fe–Fe pairs at 3.12 Å and in none at 3.17 Å. The spins form alternating (001) layers, 3.2 Å apart.", "This is the lowest state found from 24 collinear starts. The list's distances and energies, per Mn or Fe atom, are from rougher runs with fewer k-points, on one structure close to the final one. With the two compared states relaxed and with the full k-points, this state lies 17.3 meV per Mn or Fe atom below parallel spins. The list leaves out further states, from +16.3 up.", "This order ends lower than in the list, after a relaxation that strains the crystal by up to 2.0% and shifts atoms by up to 0.04 Å."]}}